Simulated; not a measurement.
{"material": "amorphous Si₆₂H₃₈ at 1.868 g/cm³", "nominal_atomic_percent": {"H": 38.0, "Si": 62.0}, "how_its_cells_were_made": "Learned potentials (NEPs) cooled 6 melts of about 137 atoms (starting temperature 2000 to 2500 K) at 4.3 to 340 K/ps, at the stated density. Of several coolings of each, the amorphous one of lowest energy was annealed by the learned potential PET-MAD. The amorphous ones were 6 from NEP89. VASP, in r²SCAN+rVV10 without spin, then relaxed each glass's atoms at 0 K. Springs hindered gas molecules from forming while it was hot. The density is an input. So fast a quench leaves far more dangling bonds than a real film has, and the composition may really crystallise or unmix.", "cell": "Number 5 of 6. One cell's values scatter about the glass's.", "atoms_in_the_cell": {"H": 52, "Si": 85}, "structure": {"method": "A learned potential's quench, last relaxed in r²SCAN+rVV10 by our DFT code.", "cubic_cell_side_angstrom": 12.944, "positions_angstrom": {"H": [[0.45, 7.0, 7.62], [7.62, 6.46, 10.37], [5.13, 8.9, 0.94], [4.95, 11.27, 12.5], [10.24, 3.54, 12.33], [9.02, 6.19, 2.71], [9.44, 8.23, 3.79], [12.0, 4.83, 5.61], [8.15, 12.15, 6.82], [11.84, 4.91, 1.67], [0.37, 2.77, 2.25], [11.72, 5.6, 8.38], [2.84, 3.6, 9.02], [9.86, 11.96, 4.98], [2.21, 5.69, 1.25], [12.04, 1.29, 7.76], [1.99, 9.24, 1.77], [4.46, 4.89, 7.95], [11.72, 9.98, 8.07], [9.53, 10.11, 5.7], [9.03, 2.6, 9.87], [7.52, 0.94, 10.37], [0.49, 7.48, 11.97], [1.41, 4.4, 8.08], [4.78, 7.59, 12.15], [11.01, 7.23, 6.45], [10.49, 10.46, 1.5], [0.78, 5.68, 10.4], [2.48, 11.6, 2.0], [4.96, 3.64, 12.58], [9.06, 0.77, 8.18], [11.75, 9.68, 4.45], [8.78, 1.6, 12.45], [0.54, 12.88, 3.23], [0.19, 11.0, 1.12], [11.62, 12.3, 1.8], [10.99, 12.43, 7.5], [1.33, 9.63, 12.43], [12.31, 4.27, 11.74], [9.45, 2.7, 6.23], [12.39, 3.59, 9.44], [0.12, 8.06, 2.5], [11.27, 7.1, 1.17], [12.48, 3.91, 3.68], [12.46, 10.3, 10.01], [12.94, 7.56, 4.84], [9.58, 6.92, 8.37], [6.62, 4.49, 10.14], [5.64, 11.11, 1.73], [11.81, 7.08, 10.18], [1.79, 3.87, 2.84], [6.65, 11.0, 3.57]], "Si": [[4.69, 0.95, 1.23], [0.11, 10.15, 7.42], [2.8, 4.3, 3.84], [1.26, 3.18, 7.24], [2.23, 12.29, 5.75], [9.6, 0.35, 12.54], [2.77, 10.23, 2.54], [0.46, 1.24, 8.37], [11.91, 5.17, 3.14], [2.79, 6.65, 4.03], [5.23, 6.64, 3.34], [6.93, 12.36, 4.14], [6.42, 2.7, 6.52], [5.95, 9.19, 10.58], [6.32, 0.06, 10.51], [9.18, 10.85, 2.12], [4.96, 6.13, 12.48], [4.49, 0.98, 9.4], [7.63, 4.02, 1.11], [10.2, 1.58, 3.24], [6.55, 6.16, 1.27], [9.96, 12.59, 8.56], [11.59, 10.72, 11.16], [2.92, 12.14, 9.8], [6.48, 2.81, 4.15], [12.82, 10.5, 5.1], [12.12, 3.5, 6.28], [2.95, 8.13, 5.92], [9.56, 5.24, 3.73], [3.85, 0.93, 5.4], [9.24, 3.85, 9.07], [3.81, 3.23, 10.08], [5.34, 0.73, 7.18], [8.2, 7.78, 0.79], [1.61, 12.7, 11.69], [1.39, 8.15, 7.71], [12.93, 1.17, 10.66], [9.6, 7.26, 6.92], [5.51, 3.1, 0.91], [6.62, 10.99, 9.27], [11.44, 4.14, 8.43], [1.51, 6.66, 11.26], [1.43, 12.08, 7.95], [8.86, 10.55, 8.76], [8.41, 8.82, 2.87], [7.77, 9.43, 12.12], [8.03, 11.58, 0.22], [10.49, 7.28, 10.83], [8.74, 9.39, 6.73], [0.17, 12.8, 4.69], [10.93, 12.9, 10.66], [8.47, 3.62, 6.91], [8.86, 5.65, 10.48], [4.66, 10.67, 7.88], [5.28, 0.87, 3.51], [3.8, 9.93, 10.06], [0.47, 10.83, 12.62], [2.21, 10.13, 4.79], [5.29, 5.13, 10.33], [5.87, 12.43, 12.75], [9.66, 9.43, 10.69], [0.44, 7.02, 3.52], [2.76, 5.43, 12.83], [4.97, 4.17, 2.97], [6.72, 11.96, 6.42], [2.51, 3.24, 12.04], [6.0, 6.11, 5.57], [4.83, 4.34, 6.61], [2.48, 1.25, 0.36], [6.48, 9.6, 6.08], [11.5, 1.54, 5.17], [2.68, 7.95, 9.69], [8.39, 5.66, 5.74], [3.03, 3.09, 5.76], [11.23, 0.7, 1.32], [5.1, 7.88, 6.96], [4.98, 7.31, 9.29], [0.27, 1.93, 1.04], [10.23, 6.76, 0.16], [8.56, 3.23, 3.1], [5.01, 9.82, 2.11], [9.2, 12.49, 3.76], [6.27, 8.85, 3.79], [9.3, 4.66, 12.58], [0.2, 3.07, 11.95]]}}, "density": {"method": "It's an input.", "g_per_cm3": 1.87}, "pressure": {"method": "The static pressure at that density, in r²SCAN+rVV10 by our DFT code.", "known_error": "It was within 1.5 GPa of VASP's in 19 films. It depends on the quench, and isn't a prediction of a deposited film's stress.", "gpa": 0.9}, "thermal_conductivity": {"method": "Calculated by the harmonic theory of Allen and Feldman, in r²SCAN+rVV10 without spin, by our plane-wave PAW DFT code. That relaxed the cell's atoms again at its volume, to 0.003 eV/Å, and found its force constants by perturbation theory, at 500 eV and the k-point (¼, ¼, ¼). They were interpolated to 4×4×4 wavevectors. The long-ranged forces of the Born charges are left out in this cell, where the filled and empty levels at that k-point, which may be a defect's, lie within 0.5 eV, and the levels there are smeared by 0.05 eV. A mode's diffusivity sums its couplings to the others by the heat flux, and we gave that sum's delta function a Gaussian's standard deviation of 1.1 meV, which is four spacings of the lower half of the modes. The modes have Bose–Einstein statistics, and the structure is frozen at every temperature. Anharmonicity, the long free paths of sound waves, any electrons' heat and a film's interfaces are left out.", "known_error": "It failed its check, and can read far too low. For 17 films of silicon nitride, silicon and carbon at room temperature, it gave a median 0.7 of the measured value, and 0.4 to 1.0 for eight in ten. It told them apart no better than one constant does. Hydrogenated silicon came out at a third of the measured value, and a bulk diamond-like carbon at under a tenth. Three carbon films read 0.8 to 1.5 at room temperature, and 0.4 to 0.9 at 100 K.", "at_300_k_w_per_m_k": 0.451, "along_x_y_and_z_at_300_k_w_per_m_k": [0.448, 0.468, 0.437], "by_temperature_w_per_m_k": {"100 K": 0.282, "150 K": 0.355, "200 K": 0.401, "250 K": 0.431, "300 K": 0.451, "400 K": 0.475, "500 K": 0.488, "600 K": 0.495}}, "run_times": ["r²SCAN+rVV10 relaxation, perturbation theory and Allen–Feldman sums in our DFT code (137 atoms): 2,188 s on 16 vCPUs (AMD EPYC)."]}